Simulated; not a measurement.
{"formula": "FePt15Zn4", "space_group": "P4/mmm", "property": "relaxed structure and formation energy", "method": {"name": "r²SCAN", "program": "our DFT code", "known_error": "On magnetic metals in our tests, it missed measured formation enthalpies by 0.08 eV per atom and volumes by 2% on average. Its competing phases and elements may have used any of our builds. Put on one zero, their energies agreed within 0.13 meV per atom in nine of ten, but about one magnetic run in fifty ended in another state."}, "notes": ["A learned potential took the relaxation's first steps, and DFT finished it. No distortion of lower symmetry was looked for, except any that an order of spins or orbitals brings, so the crystal may be unstable against one.", "The values with spin–orbit coupling rest on a further run, with no atom moved and the spins started along c. All the others leave it out. In our tests on six compounds, our DFT code and VASP differed by 0.01 eV per atom on average in the coupling's effect on the formation energy.", "The hull is built from a list of measured and predicted phases of these elements, in the same method. Most of those were relaxed by a learned potential and then loosely by DFT, which in a few left the potential's cell as it was.", "In our tests the cohesive energies of 22 transition metals missed by 0.4 eV per atom on average, and a compound carries its elements' errors in proportion.", "The states at the Fermi level are averaged over about 0.1 eV.", "A label such as Pt1 counts that element's sites, in the structure's order.", "The formation energy is relative to ferromagnetic bcc Fe, fcc Pt and hcp Zn.", "Our list of phases has no other structure of this formula, so none was compared.", "r²SCAN puts the magnetic metals Cr, Fe and Co too low in energy beside many of their compounds, so one that has been made can seem unstable, most of all where that element is among its competing phases. In our tests, the formation energies of CoSb, Co₂P, Zr₂Co, HfCo₂, FeGe, FeSi and Cr₃Si lay about 0.1 to 0.2 eV per atom above measured ones, but those of Pt's alloys with Cr or Fe (CrPt₃, FePt, FePt₃ and Fe₃Pt) lay about as far below.", "r²SCAN can give a metal moments that are too large, or that the real one lacks, and can choose the wrong order."], "caution": "Some of these results are doubtful; see the notes after them.", "values": {"formation_energy_eV_per_atom": -0.356, "energy_above_hull_meV_per_atom": 0, "cohesive_energy_eV_per_atom": 5.14, "band_gap_eV": 0.0, "states_at_fermi_level_per_eV_per_atom": 0.81, "unenhanced_sommerfeld_coefficient_mJ_per_K2_per_mol_of_atoms": 1.92, "density_g_per_cm3": 18.26, "volume_Å3_per_atom": 14.75, "magnetic_order": "antiferromagnetic", "kind_of_order_is_decided_in_this_method": false, "net_moment_μB_per_formula_unit": 0.0, "formation_energy_with_spin_orbit_eV_per_atom": -0.332, "band_gap_with_spin_orbit_eV": 0.0, "states_at_fermi_level_with_spin_orbit_per_eV_per_atom": 0.85, "dimensions_of_bonding": 3, "is_polar": false, "nearest_neighbours_Å": {"Fe–Pt": 2.73, "Pt–Pt": 2.73, "Pt–Zn": 2.74}, "neighbours": {"Fe": "12 Pt (8 at 2.73 and 4 at 2.76 Å) [cuboctahedron]", "Pt1": "8 Pt at 2.73 Å and 4 Fe at 2.76 Å [cuboctahedron]", "Pt2, Pt3, Pt4 and Pt6": "4 Zn at 2.74 to 2.76 Å and 8 Pt at 2.75 to 2.76 Å [cuboctahedron]", "Pt5": "2 Fe at 2.73 Å, 8 Pt (2 at 2.73 and 6 at 2.76 Å) and 2 Zn at 2.78 Å [cuboctahedron]", "Zn1 and Zn2": "12 Pt at 2.74 to 2.78 Å [cuboctahedron]"}, "shortest_distances_of_other_pairs_Å": {"Zn–Zn": 3.87, "Fe–Zn": 3.9, "Fe–Fe": 3.9}, "lowest_mixture_of_other_formulas": [{"formula": "Pt3Zn", "space_group": "Pm-3m", "share_of_atoms": 0.6, "formation_energy_eV_per_atom": -0.364, "structure_is_from": "the Materials Project"}, {"formula": "FePt6Zn", "space_group": "P4/mmm", "share_of_atoms": 0.4, "formation_energy_eV_per_atom": -0.344, "structure_is_from": "OQMD"}], "energy_above_that_mixture_meV_per_atom": 0}, "structure": {"cell": {"a": 3.896, "c": 19.427}, "sites": [["Fe", "1a", 0, 0, 0], ["Pt", "1c", 0.5, 0.5, 0], ["Pt", "2e", 0, 0.5, 0.5], ["Pt", "2h", 0.5, 0.5, 0.1991], ["Pt", "2h", 0.5, 0.5, 0.3997], ["Pt", "4i", 0, 0.5, 0.0984], ["Pt", "4i", 0, 0.5, 0.2996], ["Zn", "2g", 0, 0, 0.2005], ["Zn", "2g", 0, 0, 0.3999]], "relaxed_in": "r²SCAN", "before_relaxation": {"source": "a calculated one from the Alexandria database", "space_group": "P4/mmm", "cell": {"a": 3.922, "c": 19.706}, "sites": [["Fe", "1a", 0, 0, 0], ["Pt", "1c", 0.5, 0.5, 0], ["Pt", "2e", 0, 0.5, 0.5], ["Pt", "2h", 0.5, 0.5, 0.1985], ["Pt", "2h", 0.5, 0.5, 0.3995], ["Pt", "4i", 0, 0.5, 0.0978], ["Pt", "4i", 0, 0.5, 0.2992], ["Zn", "2g", 0, 0, 0.1999], ["Zn", "2g", 0, 0, 0.3997]]}}, "notes_on_the_results": {"notes": ["The magnetic order is undecided, since the lowest states are too close to rank with confidence."]}, "run_times": {"relaxation_and_ground_state": ["The learned potential PET-OMat, first guess at the structure, which DFT may not use (20 atoms): 7 s on 4 vCPUs (AMD EPYC).", "Our DFT code, r²SCAN single point, 2 runs (20 atoms): 22 s (32 k-points, spin-polarised) and 28 s (144 k-points, light settings) on 4 vCPUs (Intel Xeon).", "Our DFT code, r²SCAN single point, 14 runs (spin-polarised): from 14 s (20 atoms, 256 k-points, light settings) to 2.5 min (40 atoms, 392 k-points) on 16 vCPUs, summing to 13 min.", "Our DFT code, r²SCAN relaxation, 4 runs (spin-polarised, 4 steps): from 16 s (20 atoms, 128 k-points) to 3.2 min (40 atoms, 392 k-points) on 16 vCPUs, summing to 8.9 min.", "Our DFT code, r²SCAN single point with band energies (40 atoms, 392 k-points, bands at 74 k-points, spin-polarised): 4.9 min on 16 vCPUs (Intel Xeon).", "Our DFT code, r²SCAN single point with density of states (40 atoms, 64 k-points, 512-point k-mesh for the density of states, spin-polarised): 4.2 min on 16 vCPUs (Intel Xeon).", "Our DFT code, r²SCAN+SOC single point with density of states (40 atoms, 64 k-points, 512-point k-mesh for the density of states): 7.9 min on 16 vCPUs (Intel Xeon).", "Together these used 10 vCPU-hours."]}}